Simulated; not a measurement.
{"formula": "YIrH5", "space_group": "Immm", "property": "Mössbauer parameters", "of": {"nucleus": "193Ir"}, "method": {"name": "r²SCAN", "program": "dft", "known_error": "These runs use's own PAW data, which differ from the ground state's."}, "notes": ["Spin–orbit coupling is left out, which can move the gradients at and beside Ir. In our tests it moved some heavy elements' by next to nothing, and Bi's in Bi₂Se₃ by over half."], "values": {"sites": {"Ir": {"isomer_shift_mm_per_s": 0.52, "quadrupole_splitting_mm_per_s": 5.95, "Vzz_1e21_V_per_m2": 38.3, "asymmetry": 0.2, "Vzz_axis": "along a"}}}, "structure": {"cell": {"a": 3.868, "b": 4.671, "c": 6.755}, "sites": [["Y", "2a", 0, 0, 0], ["Ir", "2c", 0.5, 0.5, 0], ["H", "2d", 0.5, 0, 0.5], ["H", "8l", 0, 0.2582, 0.3321]], "relaxed_in": "r²SCAN", "starting_structure": "a calculated one from the Alexandria database"}, "ground_state": {"method": "r²SCAN", "program": "dft", "energy_above_hull_meV_per_atom": 20, "magnetic_order": "none"}, "notes_on_the_results": {"notes": ["The parameters are for atoms at rest. Velocities are for the γ ray of 73 keV. The splitting has the sign of eQVzz, for the ground level's tabulated quadrupole moment Q of +751 mb (Stone, IAEA, INDC(NDS)-0833, 2021).", "By Löwdin's projections in the DFT code, Ir's d orbitals hold 8.08 electrons, and dxy + dx²−y² − (dxz + dyz)/2 − dz² is −0.23, with z along the axis of Vzz. These counts move charge from anions to cations, so they compare only between sites with like neighbours, and to about 0.03 electron. A positive imbalance makes Vzz more positive, but uneven p orbitals, which aren't counted, often outweigh it.", "The isomer shift is against Ir metal, from the density at the nucleus by a straight line that is fitted to the measured shifts of 7 sites. So few sites make the known error itself unsure, and five of them are complex ions, which we calculated in salts of our own choice."]}, "run_times": {"this_property": ["r²SCAN single point with electric field gradients (7 atoms, 6,480 k-points): 58 s on 4 vCPUs (Intel Xeon).", "r²SCAN single point with electric field gradients on a coarser k-mesh as a check (7 atoms, 3,200 k-points): 12 s on 4 vCPUs (Intel Xeon).", "r²SCAN single point (7 atoms, 1,536 k-points): 12 s on 4 vCPUs (Intel Xeon).", "Together these used 5.5 vCPU-minutes."]}}